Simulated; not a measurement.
{"material": "amorphous Si₅₁B₃₂Ge₁₇ oxide", "nominal_atomic_percent": {"B": 11.27, "Ge": 5.99, "O": 64.79, "Si": 17.96}, "how_its_cells_were_made": "The learned potential PET-MAD-S 1.6 cooled 6 melts of about 100 atoms (starting temperature 4100 to 4500 K) at 110 to 120 K/ps, with its pressure corrected to DFT's, to 45% of their starting temperature, and then to 300 K in a few ps. VASP, in r²SCAN+rVV10 without spin, then relaxed each glass's atoms and volume at 0 K. Springs kept the hot anions from pairing. So fast a quench leaves more disorder than a real glass has, and the composition may really crystallise or unmix.", "cell": "Number 3 of 6. One cell's values scatter about the glass's.", "atoms_in_the_cell": {"B": 12, "Ge": 6, "O": 66, "Si": 18}, "structure": {"method": "A learned potential's quench, last relaxed in r²SCAN+rVV10 by our DFT code.", "cubic_cell_side_angstrom": 11.533, "positions_angstrom": {"B": [[4.27, 11.28, 1.35], [9.37, 3.53, 10.57], [2.5, 6.7, 2.91], [4.92, 9.42, 8.37], [6.57, 6.05, 4.42], [4.25, 7.02, 4.66], [6.36, 8.42, 10.25], [1.82, 2.06, 6.65], [8.03, 6.89, 9.08], [8.33, 10.89, 2.12], [0.37, 9.13, 1.19], [0.71, 1.61, 11.53]], "Ge": [[8.62, 5.34, 0.95], [10.39, 5.22, 8.83], [1.89, 5.78, 9.48], [7.16, 1.58, 3.21], [2.7, 7.85, 7.12], [2.65, 2.89, 4.82]], "O": [[1.31, 2.46, 10.66], [9.15, 11.04, 10.7], [7.92, 2.48, 1.96], [3.65, 0.64, 2.15], [1.32, 1.16, 1.14], [5.56, 2.32, 3.37], [2.94, 1.55, 5.98], [1.42, 6.86, 3.71], [1.45, 3.28, 6.05], [2.08, 7.19, 10.49], [11.4, 11.08, 6.2], [10.54, 4.72, 7.15], [10.22, 0.49, 8.39], [8.39, 7.74, 8.07], [8.5, 7.1, 0.79], [6.97, 7.29, 9.91], [3.87, 2.1, 10.09], [6.27, 7.95, 2.24], [7.07, 4.57, 0.65], [2.3, 6.46, 1.56], [9.17, 5.17, 2.56], [3.8, 6.8, 3.37], [1.7, 8.94, 0.85], [10.88, 6.97, 8.51], [4.56, 11.5, 0.04], [1.39, 8.98, 6.91], [4.66, 10.07, 1.9], [3.86, 4.08, 4.46], [8.41, 9.53, 1.88], [4.11, 7.93, 0.44], [5.56, 9.24, 9.59], [9.64, 4.28, 4.86], [3.14, 3.03, 0.9], [7.87, 1.73, 4.78], [5.93, 2.16, 0.21], [5.93, 3.25, 5.8], [11.24, 10.14, 0.58], [2.04, 2.4, 3.28], [8.69, 5.77, 9.39], [5.57, 6.82, 4.96], [9.78, 4.51, 11.51], [8.3, 3.26, 6.88], [7.24, 11.41, 2.76], [11.3, 8.3, 2.09], [3.87, 8.62, 8.13], [3.38, 7.53, 5.57], [6.01, 0.69, 9.53], [10.98, 1.15, 11.31], [10.48, 2.08, 6.24], [5.37, 10.46, 7.62], [0.29, 9.09, 4.48], [6.27, 4.88, 3.75], [9.91, 3.53, 9.36], [10.15, 9.46, 8.96], [9.36, 0.13, 1.68], [2.99, 4.56, 10.15], [1.08, 1.4, 7.57], [2.36, 6.31, 7.87], [10.4, 6.82, 4.15], [6.7, 1.1, 7.04], [10.31, 8.68, 6.51], [7.89, 6.37, 4.58], [6.52, 8.86, 0.11], [8.37, 2.64, 10.91], [7.89, 10.76, 8.43], [0.4, 5.0, 9.7]], "Si": [[9.36, 10.85, 9.1], [5.09, 1.25, 10.7], [10.22, 11.37, 0.33], [9.28, 5.65, 4.08], [2.5, 7.6, 0.43], [5.41, 3.64, 4.32], [5.19, 8.71, 1.27], [11.13, 0.88, 7.11], [9.97, 8.16, 8.0], [7.61, 8.27, 1.34], [0.06, 7.75, 3.6], [7.29, 2.95, 0.53], [0.11, 9.48, 6.04], [7.21, 2.33, 6.16], [6.5, 11.52, 8.16], [2.59, 1.85, 1.88], [2.81, 3.1, 10.81], [9.8, 3.57, 6.32]]}}, "density": {"method": "The volume that VASP's r²SCAN+rVV10 gave after the learned potential's quench.", "known_error": "It was 4% from the measured density (root mean square) in 45 oxide glasses and dense films.", "g_per_cm3": 2.3}, "thermal_conductivity": {"method": "Calculated by the harmonic theory of Allen and Feldman, in r²SCAN+rVV10 without spin, by our plane-wave PAW DFT code. That relaxed the cell's atoms again at its volume, to 0.003 eV/Å, and found its force constants by perturbation theory, at 500 eV and Γ. They were interpolated to 4×4×4 wavevectors, with the long-ranged forces of the Born charges. A mode's diffusivity sums its couplings to the others by the heat flux, and we gave that sum's delta function a Gaussian's standard deviation of 1.6 meV, which is four spacings of the lower half of the modes. The modes have Bose–Einstein statistics, and the structure is frozen at every temperature. Anharmonicity, the long free paths of sound waves, any electrons' heat and a film's interfaces are left out.", "known_error": "It usually reads low, and it failed its check on films. For about 55 bulk oxide glasses at room temperature, it gave a median 0.8 of the measured value, and 0.65 to 1.1 for eight in ten. About a quarter of those were measured as diffusivities, which we multiplied by our own heat capacities. For 19 oxide and nitride films the median was 0.8 too, but that range was 0.5 to 1.6, and it predicted the changes between one laboratory's films no better than assuming none. In–Zn and In–Ga–Zn oxides read 0.45 to 0.75, and no oxide of Hf or Zr could be checked. Other temperatures are nearly unchecked, and the cold values can be much lower still, as Si₃N₄'s was at 100 K.", "at_300_k_w_per_m_k": 0.653, "along_x_y_and_z_at_300_k_w_per_m_k": [0.735, 0.653, 0.572], "by_temperature_w_per_m_k": {"100 K": 0.369, "150 K": 0.483, "200 K": 0.559, "250 K": 0.613, "300 K": 0.653, "400 K": 0.711, "500 K": 0.748, "600 K": 0.773}}, "dielectric_response": {"method": "Perturbation theory in r²SCAN+rVV10 by our DFT code, on a shifted 2×2×2 mesh, with the ions' part from the harmonic modes at Γ. One soft mode can dominate that part in a cell.", "known_error": "These weren't themselves checked against measurements. In 356 oxide cells both constants were a median 2% above those of a method in VASP, whose static constant erred by about 25% against measured oxides. That one was 1.6 to 1.8 times too high for five of nine films with much La or Zr, and only 0.4 to 0.6 of the four highest measured constants, those of Nb₂O₅, SrTa₂O₆, LaLuO₃ and a bismuth borate.", "electronic_dielectric_constant": 2.17, "static_dielectric_constant": 3.79, "mean_born_charges_e": {"B": 2.19, "Ge": 3.25, "O": -1.57, "Si": 3.22}}, "run_times": ["r²SCAN+rVV10 relaxation, perturbation theory with a field and Allen–Feldman sums in our DFT code (102 atoms): 577 s on 16 vCPUs (AMD EPYC)."]}